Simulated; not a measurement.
{"formula": "SrRhAs2", "space_group": "Imm2", "property": "plasma frequency and Fermi velocity", "method": {"name": "r²SCAN", "program": "The DFT code and BoltzTraP2 26.3.1", "known_error": "In our tests on 28 metals, its plasma frequencies missed the measured ones by 13% in the median and were mostly too high, most of all in the magnets Fe and FeSn, at 1.7 and 2.6 times the measured."}, "notes": ["BoltzTraP2 interpolated the bands from 3916 irreducible k-points. The sums over the Fermi surface are at 300 K, without spin–orbit coupling. The plasma frequency is Drude's, unscreened. All electrons are taken to have one mean free path λ, which isn't calculated. Correlations that make electrons heavier are left out."], "values": {"plasma_frequency_eV": 3.07, "rms_fermi_velocity_1e5_m_per_s": 3.96, "resistivity_times_mean_free_path_1e-16_ohm_m2": 22.8, "lowest_plasma_frequency_eV": 1.34, "highest_plasma_frequency_eV": 3.73, "resistivity_times_mean_free_path_along_best_axis_1e-16_ohm_m2": 16.1, "resistivity_times_mean_free_path_along_worst_axis_1e-16_ohm_m2": 114}, "structure": {"cell": {"a": 4.028, "b": 21.406, "c": 4.13}, "sites": [["Sr", "4d", 0, 0.1139, 0], ["Rh", "4d", 0, 0.2506, 0.5011], ["As", "2a", 0, 0, 0.4873], ["As", "2b", 0, 0.5, 0.6006], ["As", "4d", 0, 0.3137, 1.0007]], "relaxed_in": "r²SCAN", "starting_structure": "a calculated one from the Alexandria database"}, "ground_state": {"method": "r²SCAN", "program": "dft", "energy_above_hull_meV_per_atom": 45, "magnetic_order": "none"}, "notes_on_the_results": {"notes": ["The plasma frequency is 3.73 eV along a, 3.55 along c and 1.34 along b, with a root mean square of 3.07. On their own k-mesh, these sums have 0.51 states per eV and atom at the Fermi level.", "The resistivity times λ is 16.1 × 10⁻¹⁶ Ω m² along a, 16.6 along c and 114 along b, with a harmonic mean of 22.8.", "The remaining notes are on the crystal's structure and ground state.", "Another structure of this formula, one from Alexandria in space group Cmcm, lies 6 meV per atom below the crystal."]}, "run_times": {"this_property": ["r²SCAN single point with band energies (8 atoms, 240 k-points, bands at 93 k-points): 38 s on 4 vCPUs (Intel Xeon).", "r²SCAN single point with band energies, 10 runs (8 atoms, 240 k-points): from 18 s (bands at 206 k-points) to 82 s (bands at 1,371 k-points) on 16 vCPUs (Intel Xeon), summing to 8.7 min.", "BoltzTraP2, band interpolation and Boltzmann transport, 4 runs (8 atoms, 5 bands): from 3 s (93 irreducible k-points) to 13 s (1,371 irreducible k-points) on 4 vCPUs (AMD EPYC), summing to 25 s.", "BoltzTraP2, band interpolation and Boltzmann transport (8 atoms, 5 bands, 3,916 irreducible k-points): 37 s on 32 vCPUs (AMD EPYC).", "Together these used 2.7 vCPU-hours."]}}